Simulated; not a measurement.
{"formula": "NiRh3Pt12", "space_group": "P4/mmm", "property": "Bader charges", "method": {"name": "r²SCAN, with Bader's analysis of the density", "program": "our DFT code", "known_error": "In our tests on over 100 crystals, our DFT code's and VASP's mean charges of an element differed by 0.01 e in the median, and by about 0.3 e at most, in perchlorates, where our DFT code's match a calculation with all the electrons."}, "notes": ["Sites are numbered by element in the order of the structure's list, and are given only where an element's atoms differ by 0.05 e or more.", "A Bader charge is not an oxidation state: in a salt it's usually smaller, and in an alloy it also counts how the atoms share the space.", "Our own script averages the atoms' charges, and gives any maximum of the density on a bond between two like atoms of a non-metal or metalloid to those atoms.", "Electrons between the atoms, as in an electride, count as an atom's unless the density has a maximum there.", "The values leave out spin–orbit coupling.", "The remaining notes are on the crystal's structure and ground state.", "The magnetic orders were compared without spin–orbit coupling, which is strong on Rh, and can change which is lowest.", "r²SCAN can give a metal moments that are too large, or that the real one lacks, and can choose the wrong order."], "structure": {"cell": {"a": 3.894, "c": 15.606}, "sites": [["Ni", "1a", 0, 0, 0], ["Rh", "1b", 0, 0, 0.5], ["Rh", "2g", 0, 0, 0.2487], ["Pt", "1c", 0.5, 0.5, 0], ["Pt", "1d", 0.5, 0.5, 0.5], ["Pt", "2h", 0.5, 0.5, 0.2477], ["Pt", "4i", 0, 0.5, 0.1219], ["Pt", "4i", 0, 0.5, 0.3742]], "relaxed_in": "r²SCAN", "starting_structure": "a calculated one from the Alexandria database"}, "values": {"mean_charges_e": {"Ni": 0.54, "Rh": 0.29, "Pt": -0.12}, "charges_of_unlike_sites_e": {"Pt1": -0.17, "Pt2": -0.09, "Pt3": -0.11, "Pt4": -0.14, "Pt5": -0.09}, "mean_basin_volumes_Å3": {"Ni": 10.0, "Rh": 13.3, "Pt": 15.5}}, "ground_state": {"method": "r²SCAN", "program": "our DFT code", "energy_above_hull_meV_per_atom": 10, "magnetic_order": "ferromagnetic"}, "run_times": {"this_property": ["Our DFT code, r²SCAN single point with Bader charges (16 atoms, 864 k-points, spin-polarised): 2.2 min on 16 vCPUs (Intel Xeon)."]}}